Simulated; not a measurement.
{"formula": "YInTe2", "space_group": "P2/m", "property": "spin–orbit splittings at the band edges", "method": {"name": "r²SCAN with spin–orbit coupling", "program": "dft", "known_error": "In our tests on 11 semiconductors with no atom heavier than tellurium, r²SCAN's split-off energies were typically 5% under the measured ones (in Carrier and Wei, arXiv:cond-mat/0403409), while its gaps are usually too narrow, and its spin splittings have had only one test against measurement (Sakano et al., arXiv:1205.3005)."}, "notes": ["The bands, and so the gap, were made self-consistent with spin–orbit coupling, with no atom moved.", "The crystal has an inversion, which with time reversal keeps every level twofold, so no band's spins are split.", "Coordinates of k are in the reciprocal axes of the conventional cell.", "The remaining notes are on the crystal's structure and ground state.", "Without spin–orbit coupling, a narrow gap in r²SCAN+rVV10 of a compound of Sb, Te, Hg or Tl can be too wide as well as too narrow.", "With spin–orbit coupling a gap in r²SCAN+rVV10 is usually too narrow, so it needn't be nearer the real one than the gap without."], "structure": {"cell": {"a": 7.596, "b": 4.357, "c": 8.617, "beta": 105.24}, "sites": [["Y", "1a", 0, 0, 0], ["Y", "1e", 0.5, 0.5, 0], ["In", "2m", 0.2173, 0, 0.5352], ["Te", "2m", 0.3959, 0, 0.2127], ["Te", "2n", 0.1027, 0.5, 0.7862]], "relaxed_in": "r²SCAN+rVV10", "starting_structure": "a calculated one from the Alexandria database"}, "values": {"r²SCAN_gap_without_the_coupling_eV": 0.83, "r²SCAN_gap_with_the_coupling_eV": 0.73, "valence_top_at": "zone-boundary point k = (0, 0, 0.5)", "conduction_bottom_at": "Γ", "valence_spin_splitting_meV": 0, "valence_spin_splitting_coefficient_α_eV_Å": 0, "conduction_spin_splitting_meV": 0, "conduction_spin_splitting_coefficient_α_eV_Å": 0}, "ground_state": {"method": "r²SCAN+rVV10", "program": "dft", "energy_above_hull_meV_per_atom": 51, "magnetic_order": "none"}, "notes_on_the_results": {"notes": ["Without the coupling, the valence edge at the zone-boundary point k = (0, 0, 0.5) has three levels within 723 meV. With it, the second pair of levels there lies 474 meV lower than the first, and the third 1.18 eV lower. The closest fit to one threefold level has a split-off energy of 811 meV. That doesn't count as a value, since levels so far apart may be unrelated, and fit by chance.", "Without the coupling, the conduction edge isn't a threefold level that lies clear of the other bands, so it gets no split-off energy.", "The remaining notes are on the crystal's structure and ground state.", "Another structure of this formula, one built by analogy with a form of TlYTe₂, in space group R-3m, lies 32 meV per atom below the crystal."]}, "run_times": {"this_property": ["r²SCAN single point, 2 runs (8 atoms): 9 s (36 k-points) and 16 s (140 k-points) on 4 vCPUs (AMD EPYC).", "r²SCAN single point with band energies (8 atoms, 80 k-points, bands at 157 k-points): 10 s on 16 vCPUs (AMD EPYC).", "r²SCAN single point with band energies (8 atoms, 80 k-points, bands at 36 k-points): 15 s on 4 vCPUs (AMD EPYC).", "r²SCAN+SOC single point with band energies (8 atoms, 54 k-points, with a search for the band edges over many further k-points): 8 s on 16 vCPUs (AMD EPYC).", "Together these used 7.5 vCPU-minutes."]}}